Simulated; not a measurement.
{"series": "Permittivity and gap: perovskite AScO₃, as a (001) film at −1% biaxial strain", "what_changes": "A", "about": "These values are gathered from the members' own records, and the series may have further members that aren't given here. A pair of members is compared in the methods that have both. The methods disagree on it if two put it in opposite orders, each by more than any stated margin, and it's otherwise too close to tell if one is within that margin. Signs are counted likewise. A percentage is null where the mean size is within the margin. Agreement between methods doesn't show that they're right.", "quantities": [{"quantity": "1000 over the static permittivity normal to the film", "methods_and_checks": ["DFT in VASP at 0 K, in small ordered cells, from structures that the learned potential PET-MAD proposed. Each functional has its own relaxations. A ferroelectric cell's permittivity is that of one frozen domain. So a dopant or strain that makes it more polar can lower it here, and yet raise it at room temperature, by bringing the Curie point nearer. No such permittivity has a check against measurements. Of the checks against measurements that bear on such cells, r²SCAN+rVV10 passed 2 and missed 1, as the members' records say."], "members": [{"member": "Gd", "r²SCAN+rVV10": 40.6, "PBEsol": 38.3, "LDA": 40.7}, {"member": "La", "r²SCAN+rVV10": 32.7, "PBEsol": 30.7, "LDA": 32.8}], "agreement": {"margin": 0.5, "all methods": {"on_each_member's_sign": {"agree": 2, "disagree": 0}, "on_each_pair's_order": {"agree": 1, "disagree": 0}}, "PBEsol against r²SCAN+rVV10": {"on_each_member's_sign": {"agree": 2, "disagree": 0}, "on_each_pair's_order": {"agree": 1, "disagree": 0}, "mean_difference": -2.15, "mean_absolute_difference_as_percent_of_the_mean_size": 5.9, "mean_absolute_difference_in_changes_between_members_as_percent_of_their_mean_size": 3.8}, "LDA against r²SCAN+rVV10": {"on_each_member's_sign": {"agree": 2, "disagree": 0}, "on_each_pair's_order": {"agree": 1, "disagree": 0}, "mean_difference": 0.1, "mean_absolute_difference_as_percent_of_the_mean_size": 0.3, "mean_absolute_difference_in_changes_between_members_as_percent_of_their_mean_size": 0.0}}}, {"quantity": "1000 over the mean static permittivity", "methods_and_checks": ["DFT in VASP at 0 K, in small ordered cells, from structures that the learned potential PET-MAD proposed. Each functional has its own relaxations. A ferroelectric cell's permittivity is that of one frozen domain. So a dopant or strain that makes it more polar can lower it here, and yet raise it at room temperature, by bringing the Curie point nearer. No such permittivity has a check against measurements. Of the checks against measurements that bear on such cells, r²SCAN+rVV10 passed 2 and missed 1, as the members' records say."], "members": [{"member": "Gd", "r²SCAN+rVV10": 41.7, "PBEsol": 39.3, "LDA": 42.2}, {"member": "La", "r²SCAN+rVV10": 35.0, "PBEsol": 32.9, "LDA": 34.8}], "agreement": {"margin": 0.5, "all methods": {"on_each_member's_sign": {"agree": 2, "disagree": 0}, "on_each_pair's_order": {"agree": 1, "disagree": 0}}, "PBEsol against r²SCAN+rVV10": {"on_each_member's_sign": {"agree": 2, "disagree": 0}, "on_each_pair's_order": {"agree": 1, "disagree": 0}, "mean_difference": -2.25, "mean_absolute_difference_as_percent_of_the_mean_size": 5.9, "mean_absolute_difference_in_changes_between_members_as_percent_of_their_mean_size": 4.5}, "LDA against r²SCAN+rVV10": {"on_each_member's_sign": {"agree": 2, "disagree": 0}, "on_each_pair's_order": {"agree": 1, "disagree": 0}, "mean_difference": 0.15, "mean_absolute_difference_as_percent_of_the_mean_size": 0.9, "mean_absolute_difference_in_changes_between_members_as_percent_of_their_mean_size": 10.4}}}, {"quantity": "the permittivity between fields of ±1 MV/cm normal to the film", "methods_and_checks": ["DFT in VASP at 0 K, in small ordered cells, from structures that the learned potential PET-MAD proposed. Each functional has its own relaxations. For such cells it has no check against measurements."], "members": [{"member": "Gd", "r²SCAN+rVV10": 24.5, "PBEsol": 26.1, "LDA": 24.5}, {"member": "La", "r²SCAN+rVV10": 30.5, "PBEsol": 32.8, "LDA": 30.8}], "agreement": {"margin": 0.9, "all methods": {"on_each_member's_sign": {"agree": 2, "disagree": 0}, "on_each_pair's_order": {"agree": 1, "disagree": 0}}, "PBEsol against r²SCAN+rVV10": {"on_each_member's_sign": {"agree": 2, "disagree": 0}, "on_each_pair's_order": {"agree": 1, "disagree": 0}, "mean_difference": 1.95, "mean_absolute_difference_as_percent_of_the_mean_size": 7.1, "mean_absolute_difference_in_changes_between_members_as_percent_of_their_mean_size": 11.7}, "LDA against r²SCAN+rVV10": {"on_each_member's_sign": {"agree": 2, "disagree": 0}, "on_each_pair's_order": {"agree": 1, "disagree": 0}, "mean_difference": 0.15, "mean_absolute_difference_as_percent_of_the_mean_size": 0.5, "mean_absolute_difference_in_changes_between_members_as_percent_of_their_mean_size": 5.0}}}, {"quantity": "the gap, in eV", "methods_and_checks": ["DFT in VASP at 0 K, in small ordered cells, from structures that the learned potential PET-MAD proposed. Each functional has its own relaxations, but for the hybrids and any G₀W₀, which are on the r²SCAN+rVV10 structures. Of the checks against measurements that bear on such cells, HSE06 passed 1 and missed none, as the members' records say."], "members": [{"member": "Gd", "r²SCAN+rVV10": 5.02, "PBEsol": 4.44, "LDA": 4.43, "HSE06": 6.29, "dielectric-dependent hybrid": 6.59}, {"member": "La", "r²SCAN+rVV10": 4.52, "PBEsol": 3.94, "LDA": 3.89, "HSE06": 5.88, "dielectric-dependent hybrid": 6.06}], "agreement": {"margin": 0.02, "all methods": {"on_each_member's_sign": {"agree": 2, "disagree": 0}, "on_each_pair's_order": {"agree": 1, "disagree": 0}}, "PBEsol against r²SCAN+rVV10": {"on_each_member's_sign": {"agree": 2, "disagree": 0}, "on_each_pair's_order": {"agree": 1, "disagree": 0}, "mean_difference": -0.58, "mean_absolute_difference_as_percent_of_the_mean_size": 12.2, "mean_absolute_difference_in_changes_between_members_as_percent_of_their_mean_size": 0.0}, "LDA against r²SCAN+rVV10": {"on_each_member's_sign": {"agree": 2, "disagree": 0}, "on_each_pair's_order": {"agree": 1, "disagree": 0}, "mean_difference": -0.61, "mean_absolute_difference_as_percent_of_the_mean_size": 12.8, "mean_absolute_difference_in_changes_between_members_as_percent_of_their_mean_size": 8.0}, "HSE06 against r²SCAN+rVV10": {"on_each_member's_sign": {"agree": 2, "disagree": 0}, "on_each_pair's_order": {"agree": 1, "disagree": 0}, "mean_difference": 1.32, "mean_absolute_difference_as_percent_of_the_mean_size": 27.6, "mean_absolute_difference_in_changes_between_members_as_percent_of_their_mean_size": 18.0}, "dielectric-dependent hybrid against r²SCAN+rVV10": {"on_each_member's_sign": {"agree": 2, "disagree": 0}, "on_each_pair's_order": {"agree": 1, "disagree": 0}, "mean_difference": 1.56, "mean_absolute_difference_as_percent_of_the_mean_size": 32.6, "mean_absolute_difference_in_changes_between_members_as_percent_of_their_mean_size": 6.0}}}]}